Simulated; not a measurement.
{"formula": "Lu2Cu2O5", "space_group": "Pna2_1", "property": "surface energy and band edges", "of": {"face": "(0 0 1)", "terminations": ["half a plane of O, with Cu at 0.65 Å beneath it as cut", "half a plane of O, with Cu at 0.65 Å beneath it as cut"]}, "method": {"name": "r²SCAN on a slab, with HSE06 for the band edges that are marked so", "program": "dft", "known_error": "Magnets with a gap are untested, and on ten faces of other crystals ionisation energies were on average 0.8 eV too low in r²SCAN and 0.4 eV off in HSE06, and up to 1.7 and 1.1 too low."}, "notes": ["The slab was started in the crystal's magnetic order, and no other was tried at the face.", "The band edges are the crystal's own, and leave out the face's states in the gap, which either side may hold.", "The moments are sizes, for each element's outermost atoms, however deep those lie. Each is within a sphere whose radius is about 0.4 of its atom's shortest bond, so a change in that bond at the face changes the value by that alone.", "The cut leaves half of one plane on each side, and a face that ends in a whole plane can have very different values.", "The slab's two sides end in the same planes, but their atoms may lie differently, so its energy and stress are their means, and any pair of numbers has one for each.", "The slab's atoms weren't shaken in DFT, so any distortion that orders the orbitals at the face may have been missed. In our tests with a U on six faces whose ions have a choice of orbitals, shaking lowered two surface energies, by 12 and 23%.", "The slab is bare and stoichiometric. A learned potential (PET-OMat) chose its cut and starting positions, from which r²SCAN relaxed it, with its middle held. A reconstruction may have been missed.", "The remaining notes are on the crystal's structure and ground state.", "r²SCAN can choose the wrong magnetic order, or give one to a crystal that really has none."], "caution": "The crystal's structure or ground state is in some doubt; see the notes after the results.", "values": {"mean_surface_energy_J_per_m2": 1.17, "ionisation_energy_eV": [5.98, 5.89], "electron_affinity_eV": [4.51, 4.42], "ionisation_energy_hse06_eV": [6.98, 6.87], "electron_affinity_hse06_eV": [3.34, 3.24], "empty_surface_states_below_conduction_bottom_eV": 0.78, "mean_tensile_surface_stress_averaged_over_directions_N_per_m": -0.5, "outer_atoms_move_out_from_slab_middle_A": [{"O": -0.17}, {"O": -0.17}], "moment_within_spheres_of_topmost_atoms_μB": [{"Cu": 0.55}, {"Cu": 0.55}], "their_moment_within_spheres_in_the_crystal_μB": [{"Cu": 0.64}, {"Cu": 0.64}]}, "structure": {"cell": {"a": 10.689, "b": 3.404, "c": 12.34}, "sites": [["Lu", "4a", 0.0423, 0.2174, 0], ["Lu", "4a", 0.208, 0.2168, 0.3288], ["Cu", "4a", 0.0112, 0.3436, 0.7173], ["Cu", "4a", 0.2382, 0.1516, 0.612], ["O", "4a", 0.0712, 0.2806, 0.5665], ["O", "4a", 0.076, 0.724, 0.3572], ["O", "4a", 0.1248, 0.3255, 0.1645], ["O", "4a", 0.1782, 0.2139, 0.7633], ["O", "4a", 0.1743, 0.7193, 0.9723]], "relaxed_in": "r²SCAN", "starting_structure": "a measured one from the Crystallography Open Database", "slab": {"atoms": 144, "thickness_A": 24.7, "surface_cell": {"a": 6.81, "b": 10.69, "gamma": 90.0}}}, "ground_state": {"method": "r²SCAN", "program": "dft", "energy_above_hull_meV_per_atom": 33, "magnetic_order": "antiferromagnetic"}, "notes_on_the_results": {"notes": ["Relaxing forms new Cu–O bonds of 1.84 Å in place of severed ones.", "The cut breaks 16.5 Cu–O (1.95 to 1.98 Å) and 5.5 Lu–O (2.24 Å) bonds per nm², besides 5.5 Cu–O (2.78 to 2.80 Å) contacts, for the two new faces together.", "The remaining notes are on the crystal's structure and ground state.", "Without a U, the gap in r²SCAN of a compound with moments on an open d shell can be several times too narrow."]}, "run_times": {"this_property": ["The learned potential PET-OMat, first guess at the structure, which DFT may not use (36 atoms): 10 s on 4 vCPUs (AMD EPYC).", "The learned potential PET-OMat, screening and relaxations of candidate slabs, 5 runs: from 9 s (at most 96 atoms) to 5.1 min (at most 152 atoms, 8 faces) on 16 vCPUs, summing to 12 min.", "r²SCAN relaxation in a fixed cell, 5 runs (spin-polarised, cell with vacuum): from 58 s (36 atoms, 10 k-points, 5 steps) to 13 min (144 atoms, 4 k-points, 9 steps) on 16 vCPUs (AMD EPYC), summing to 28 min.", "r²SCAN relaxation in a fixed cell (216 atoms, 4 k-points, spin-polarised, cell with vacuum, 8 steps): 8.8 min on 32 vCPUs (AMD EPYC).", "r²SCAN single point, 12 runs (spin-polarised): from 31 s (36 atoms, 10 k-points, cell with vacuum) to 8.7 min (144 atoms, 9 k-points, cell with vacuum) on 16 vCPUs (AMD EPYC), summing to 37 min.", "r²SCAN single point (216 atoms, 9 k-points, spin-polarised, cell with vacuum): 9.0 min on 32 vCPUs (AMD EPYC).", "r²SCAN single point with band energies (216 atoms, 9 k-points, bands at 14 k-points, spin-polarised, cell with vacuum): 25 min on 32 vCPUs (AMD EPYC).", "r²SCAN single point with band energies, 3 runs (spin-polarised): from 26 s (36 atoms, 24 k-points, bands at 1 k-point) to 13 min (144 atoms, 15 k-points, bands at 14 k-points, cell with vacuum) on 16 vCPUs (AMD EPYC), summing to 20 min.", "HSE06 single point with band energies (36 atoms, 24 k-points, bands at 6 k-points, spin-polarised): 2.8 min on 32 vCPUs (AMD EPYC).", "HSE06 single point, 2 runs (spin-polarised, cell with vacuum): 4.0 min (36 atoms, 10 k-points) and 19 min (72 atoms, 6 k-points) on 16 vCPUs (AMD EPYC).", "Together these used 56 vCPU-hours.", "These runs were for 3 cuts of its faces together."]}}